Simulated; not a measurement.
{"formula": "In4Sb2S9", "space_group": "P-3c1", "property": "effective masses", "method": {"name": "r²SCAN without spin–orbit coupling or phonons, as the bare bands' conductivity masses, averaged over each edge's carriers at 300 K", "program": "The DFT code and BoltzTraP2 26.3.1", "known_error": "In our tests against HSE06 with spin–orbit coupling, r²SCAN's mean masses were 8% off for the electrons of 12 semiconductors and 13% off for the holes of nine, which were mostly too light."}, "notes": ["A carrier's mass is the harmonic mean over directions.", "The distance to the next band is the least at one k-point, among the states within 0.1 eV of the edge.", "Spin–orbit coupling on its heavy atoms can change the masses markedly.", "Coordinates of k are in the reciprocal axes of the conventional cell."], "caution": "The crystal's structure or ground state is in some doubt; see the notes after the results.", "structure": {"cell": {"a": 6.696, "c": 18.136}, "sites": [["In", "4d", "1/3", "2/3", 0.0211], ["In", "4d", "1/3", "2/3", 0.3164], ["Sb", "4c", 0, 0, 0.1485], ["S", "6f", 0.3167, 0, 0.25], ["S", "12g", 0.035, 0.3739, 0.919]], "relaxed_in": "r²SCAN", "starting_structure": "a calculated one from the Alexandria database"}, "values": {"electron_mass_mₑ": 0.71, "electron_masses_by_direction_mₑ": {"in the ab plane": 0.72, "along c": 0.7}, "electron_density_of_states_mass_mₑ": 2.0, "effective_density_of_conduction_states_at_300_K_per_cm3": 7.3e+19, "conduction_bottom_at": "Γ", "distance_to_the_next_conduction_band_eV": 0.0, "hole_mass_mₑ": 1.2, "hole_masses_by_direction_mₑ": {"in the ab plane": 2.4, "along c": 0.62}, "hole_density_of_states_mass_mₑ": 5.2, "effective_density_of_valence_states_at_300_K_per_cm3": 3e+20, "valence_top_at": "near k = (0.25, 0.25, 0)", "distance_to_the_next_valence_band_eV": 0.08}, "ground_state": {"method": "r²SCAN", "program": "dft", "energy_above_hull_meV_per_atom": 82, "magnetic_order": "none"}, "notes_on_the_results": {"notes": ["The valence band comes within 0.02 eV of its top at K too.", "The remaining notes are on the crystal's structure and ground state.", "Without spin–orbit coupling, a narrow gap in r²SCAN of a compound of Sb, Te, Hg or Tl can be too wide as well as too narrow."]}, "run_times": {"this_property": ["r²SCAN single point with band energies, 6 runs (30 atoms, 36 k-points): from 15 s (bands at 14 k-points) to 1.9 min (bands at 320 k-points) on 16 vCPUs (AMD EPYC), summing to 6.9 min.", "r²SCAN single point with band energies (30 atoms, 36 k-points, bands at 1 k-point): 19 s on 4 vCPUs (AMD EPYC).", "BoltzTraP2, band interpolation and Boltzmann transport (30 atoms, 8 bands, 589 irreducible k-points): 7 s on 4 vCPUs (Intel Xeon).", "Together these used 1.9 vCPU-hours."]}}